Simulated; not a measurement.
{"formula": "Sr2Pb3", "space_group": "P4/mbm", "property": "optical response and colour of a metal", "method": {"name": "r²SCAN", "program": "dft", "known_error": "In our tests on 21 metals, its reflectance near 633 nm missed the measured one by 4 percentage points in the median, but by 19 to 28 in copper, TiN and AuAl₂, and in an earlier test by 38 in VN."}, "notes": ["The spectrum is that of independent particles, without local fields or spin–orbit coupling. The free electrons' damping isn't calculated, but taken as 0.1 eV. The transitions between bands are smeared by 0.1 eV, and their lifetimes, which would smooth peaks and dips, are left out.", "A reflectance is a flat surface's at normal incidence, and the colour is that of its mirror reflection in daylight. They and ε are means over polarisations. The film is free-standing and has that mean ε, and the sunlight is AM1.5G. The sphere is far smaller than the wavelength, and a value for a range is a mean over photon energy. The dip is the lowest clear local minimum from 390 to 750 nm, and its place is only rough.", "The lowest plasmon is taken as the first energy at which ε₁ rises through zero with an ε₂ under 2, or under 5 if that zero is sharp. The strongest peak of energy loss can lie far higher. Over 8 eV ε₁ often grazes zero, so the plasmon can be many eV wide, and another zero could have counted. Its energy hasn't been tested against measurement."], "structure": {"cell": {"a": 8.368, "c": 4.987}, "sites": [["Sr", "4g", 0.1731, 0.6731, 0], ["Pb", "2b", 0, 0, 0.5], ["Pb", "4h", 0.3715, 0.8715, 0.5]], "relaxed_in": "r²SCAN", "starting_structure": "a measured one from the Crystallography Open Database"}, "values": {"unscreened_plasma_energy_of_free_electrons_eV": 3.9, "least_unscreened_plasma_energy_over_polarisations_eV": 3.6, "polarisation_of_plasmon_and_onset": "across c", "lowest_plasmon_eV": 10.55, "interband_onset_eV": null, "reflectance_percent": {"450 nm": 45, "550 nm": 55, "633 nm": 55, "650 nm": 55}, "permittivity_at_633_nm": {"ε1": -3.7, "ε2": 17}, "dip_in_reflectance": {"wavelength_nm": 440, "reflectance_percent": 45}, "interband_ε2": {"0.5 eV": 33, "0.75 eV": 17, "1 eV": 18, "1.25 eV": 26, "1.5 eV": 25, "2 eV": 17, "3 eV": 12, "5 eV": 5.4}, "plasmonic_quality_−ε1/ε2_at_633_nm": 0.21, "colour_CIELAB": {"L*": 79, "a*": -2, "b*": 8, "C*": 8}, "sunlight_absorbed_by_an_opaque_piece_percent": 45, "daylight_through_a_10_nm_film_percent": 32, "width_of_hyperbolic_range_eV": 0.0, "absorption_of_a_small_sphere_in_water_um2_per_um3": {"400 to 700 nm": 17, "700 to 1350 nm": 6.6}, "mean_interband_ε2_from_800_to_2500_nm": 22}, "ground_state": {"method": "r²SCAN", "program": "dft", "energy_above_hull_meV_per_atom": 11, "magnetic_order": "none"}, "notes_on_the_results": {"notes": ["The free electrons' plasma energy is 3.90 eV (4.0 across c and 3.6 along c). The plasmon is given for light polarised across c, where the crystal conducts best. That polarisation's ε₁ first rises through zero at 0.90 eV, but with an ε₂ of 26 that is too damped to count as a plasmon. The lowest zero that is sharp, or has little loss, is the plasmon at 10.55 eV.", "Up to 8 eV, the mean ε₂ of the transitions between bands has a local peak of 26 at 1.4 eV. For light polarised across c, the ε₂ of the transitions between bands is already over 1 at 0.3 eV, the lowest energy that is looked at, so no onset is given. A clear window, in which it stays under 1 just above the plasmon, is looked for only where the plasmon lies under 5 eV.", "At 633 nm, by axis, ε is −8.9 + 21i across c and 6.7 + 10i along c. Depending on the polarisation, it reflects 64% across c and 37% along c, a contrast of 27 points.", "Between 0.5 and 5 eV, a small sphere of it in water absorbs with its most prominent peak at 1.00 eV, where its cross-section for each volume is 14 μm² per μm³ and ε is −3.5 + 3.1i for the polarisation that absorbs most. By 5 eV that cross-section has risen further, to 123. The sphere's plasmon needs ε₁ near −3.5 and a small ε₂.", "From 1.38 eV to 4.89 eV, ε₁ is negative for one polarisation and positive for another, and that is the widest of several such stretches. But to count as hyperbolic it has to be larger in size than ε₂ in both, and no such range is 0.05 eV wide. Within that stretch it comes nearest at 2.31 eV, where ε is −10 + 12i across c and 6.2 + 7.5i along c."]}, "run_times": {"this_property": ["r²SCAN single point with independent-particle optics (10 atoms, 180 k-points, 113 empty bands): 63 min on 4 vCPUs (AMD EPYC)."]}}